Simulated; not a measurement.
{"molecule": "Co(CO)2(NO)(SMe2)", "what": "The cross section and rate for the ionisation of dicarbonyl(dimethyl sulfide)(nitrosyl)cobalt by electrons, with its polarisability, in the gas", "formula": "C4H6CoNO3S", "ligands": {"CO": "carbonyl", "NO": "nitrosyl", "SMe2": "dimethyl sulfide"}, "about": "Each species is calculated as one molecule in vacuum, in its lowest form found. Molecules are chosen to fill series, and some have never been made.", "series": ["The ions of Co(CO)2(NO)L (L neutral), in the gas"], "method": {"structure": "The lowest form found of the neutral, a singlet, from starts that the learned potential OrbMol-v2 proposed. It was relaxed in ωB97X-D3(BJ), in PySCF.", "cross_section": "The binary-encounter-Bethe (BEB) model of Kim and Rudd (Phys. Rev. A 50, 3954), a formula with no fitted constant, on the binding and kinetic energies of Hartree–Fock orbitals from PySCF 2.15.1. Those are in def2-TZVP. The level with the largest share (19%) of the orbital that ωB97X-D3(BJ)'s ion lacks is moved to ωB97M-V's vertical ionisation energy, as is any that lies above that, and the others keep Hartree–Fock's energies, which are often too deep. The rates depend strongly on those levels, so they're rougher than the peak. It's the total over all the ions that a collision gives, but leaves out excitation followed by autoionisation. Orbitals of like energies are listed together. Atoms beyond Ne have that basis uncontracted, and SBKJC core potentials, after Huo and Kim (Chem. Phys. Lett. 319, 576). Ionisation from those cores is left out.", "on_G₀W₀'s_levels": "The same sum, on ωB97X-D3(BJ)'s orbitals in that basis, with their binding energies from PySCF's G₀W₀ (density-fitted, by analytic continuation), and with no level moved. Each estimates a band of the photoelectron spectrum, without spin–orbit coupling, though beyond about 20 eV a real band often breaks up into satellites. Levels that DFT puts deeper than 40 eV only keep DFT's energies, and are marked so. A level's make-up is Löwdin's, in the free atoms' orbitals. Each spin has levels of its own, which only roughly stand for the ion's multiplets.", "dipole_and_polarisability": "ωB97M-V without its VV10 term, in PySCF, with all electrons in x2c-TZVPPall and diffuse functions. The polarisability is the electronic part alone, from the dipole in small static fields."}, "checks_against_measurements": ["On 1 measured peak cross section of a transition metal's compound, BEB on Hartree–Fock's levels is off by 0.30 Å² (2.0%), but that is too few to judge. BEB on G₀W₀'s levels is off by 9.7%.", "The rates, and the cross sections away from the peak, aren't checked.", "On 23 measured first photoelectron bands of transition metals' compounds (mostly closed shells), G₀W₀ is off by a mean of 0.25 eV (2.6%) and at most 0.7 eV, which passes the limit of 5% that was set beforehand. Their deeper levels aren't checked.", "On 16 measured polarisabilities (of hydrides, halides, three metallocenes and OsO4), ωB97M-V is off by a mean of 0.31 Å³ (3.6%), which passes the limit of 6% that was set beforehand, as do its trends. It had no case like this one, so this counts as unchecked."], "doubts": ["Some of these results are doubtful; see the notes after them."], "vertical_ionisation_energy_eV": {"ωB97M-V": 7.33, "PBE0-D3(BJ)": 7.4, "r²SCAN-D4": 7.55, "B2GP-PLYP-D3(BJ)": 8.17}, "Hartree–Fock_orbitals_[binding_eV,kinetic_eV,electrons]": [[7.5, 68.1, 1], [9.1, 66.8, 2], [10.4, 46.4, 1], [10.9, 37.8, 1], [12.6, 68.2, 1], [12.6, 124.0, 1], [13.4, 29.1, 1], [13.6, 80.3, 1], [13.9, 115.6, 2], [13.9, 158.7, 1], [14.4, 66.7, 1], [14.6, 37.5, 1], [15.1, 131.8, 2], [15.4, 135.3, 1, "moved to the ionisation energy"], [16.2, 27.9, 2], [16.5, 117.8, 1], [16.6, 38.4, 1], [16.7, 29.4, 1], [16.9, 53.1, 2], [17.2, 35.1, 1], [17.2, 53.4, 2], [17.3, 67.2, 1], [17.4, 28.6, 1], [17.5, 44.8, 1], [17.5, 53.2, 1], [17.6, 59.1, 2], [17.8, 77.3, 1], [18.2, 56.7, 3], [18.4, 56.0, 1], [18.9, 50.6, 1], [19.0, 107.8, 3], [21.8, 69.9, 2], [22.2, 73.6, 1], [22.4, 63.8, 1], [23.2, 27.6, 2], [24.5, 73.4, 2], [26.8, 34.1, 2], [30.2, 21.8, 2], [40.5, 75.9, 4], [41.2, 78.2, 2], [78.4, 114.3, 1], [81.4, 115.0, 4], [84.1, 115.6, 1], [124.5, 60.6, 2], [308.2, 436.1, 8], [424.7, 602.0, 2], [561.4, 794.4, 6]], "BEB_cross_section_Å²": {"8 eV": 0.0699, "10 eV": 0.414, "12 eV": 0.982, "15 eV": 2.06, "20 eV": 4.9, "30 eV": 10.6, "50 eV": 16.4, "70 eV": 18.4, "100 eV": 18.9, "200 eV": 16.3, "500 eV": 10.3, "1000 eV": 6.45}, "its_peak": {"eV": 94, "Å²": 18.9}, "BEB_rate_coefficient_for_Maxwellian_electrons_m³_per_s": {"kT = 2 eV": {"value": 5.5e-16, "with_the_methods'_highest_and_lowest_ionisation_energies": [4.2e-16, 5.5e-16]}, "kT = 3 eV": {"value": 3.4e-15, "with_the_methods'_highest_and_lowest_ionisation_energies": [3e-15, 3.4e-15]}, "kT = 5 eV": {"value": 2e-14, "with_the_methods'_highest_and_lowest_ionisation_energies": [1.9e-14, 2e-14]}, "kT = 10 eV": {"value": 1.1e-13, "with_the_methods'_highest_and_lowest_ionisation_energies": [1e-13, 1.1e-13]}}, "on_G₀W₀'s_levels": {"G₀W₀_levels_[binding_eV,kinetic_eV,electrons,make-up]": [[7.6, 89.9, 2, "33% N 2p, 32% O 2p"], [7.7, 136.4, 1, "57% Co 3d"], [8.3, 99.3, 1, "45% S 3p, 33% Co 3d"], [8.3, 161.8, 2, "68% Co 3d"], [8.5, 138.2, 1, "63% Co 3d"], [8.6, 158.5, 1, "63% Co 3d"], [9.2, 188.1, 1, "86% Co 3d"], [9.4, 174.7, 1, "77% Co 3d"], [10.2, 61.6, 1, "57% S 3p, 24% Co 3d"], [10.5, 90.8, 1, "41% S 3p, 37% Co 3d"], [12.4, 30.7, 1, "48% S 3p, 23% C 2p"], [12.5, 63.5, 1, "35% S 3p, 22% Co 3d"], [13.6, 30.8, 2, "55% C 2p, 22% H 1s"], [14.1, 60.1, 1, "46% O 2p, 40% N 2p"], [14.4, 45.8, 1, "34% O 2p, 25% N 2p"], [14.6, 55.3, 1, "33% C 2p, 29% C 2s"], [14.8, 82.9, 1, "30% O 2p, 26% Co 3d"], [14.9, 34.6, 2, "48% C 2p, 28% H 1s"], [15.2, 36.2, 1, "48% C 2p, 21% H 1s"], [15.4, 32.4, 1, "49% C 2p, 20% H 1s"], [15.4, 45.7, 1, "39% C 2p"], [15.4, 54.3, 1, "34% C 2p, 29% O 2p"], [15.7, 55.5, 6, "56% O 2p, 24% C 2p"], [15.9, 38.9, 2, "40% C 2p, 24% O 2p"], [15.9, 46.5, 1, "37% C 2p, 29% O 2p"], [15.9, 51.5, 4, "52% O 2p, 26% C 2p"], [16.0, 31.3, 1, "49% C 2p, 22% H 1s"], [16.3, 56.1, 1, "38% O 2p"], [16.7, 64.6, 1, "43% O 2p"], [18.8, 70.4, 3, "51% O 2p, 21% C 2s"], [19.0, 65.4, 1, "44% O 2p, 24% C 2s"], [20.2, 63.1, 1, "29% N 2s"], [20.3, 37.3, 1, "24% S 3s"], [20.4, 27.1, 1, "29% S 3s, 24% H 1s"], [21.8, 74.7, 1, "40% N 2s, 22% O 2s"], [23.5, 34.9, 2, "53% C 2s, 35% H 1s"], [25.8, 21.6, 2, "38% S 3s, 31% C 2s"], [34.6, 78.1, 5, "56% O 2s"], [35.1, 76.9, 1, "49% O 2s, 26% N 2s"], [67.4, 113.9, 3, "99% Co 3p", "DFT's"], [69.8, 114.9, 3, "99% Co 3p", "DFT's"], [105.5, 60.0, 1, "97% Co 3s", "DFT's"], [107.7, 60.4, 1, "97% Co 3s", "DFT's"], [281.8, 435.5, 8, "99% C 1s", "DFT's"], [394.7, 601.4, 2, "100% N 1s", "DFT's"], [524.9, 793.7, 6, "100% O 1s", "DFT's"]], "BEB_cross_section_Å²": {"8 eV": 0.0542, "10 eV": 0.665, "12 eV": 1.5, "15 eV": 2.95, "20 eV": 7.15, "30 eV": 14.1, "50 eV": 20.7, "70 eV": 22.7, "100 eV": 23.0, "200 eV": 19.6, "500 eV": 12.3, "1000 eV": 7.71}, "its_peak": {"eV": 89, "Å²": 23.1}, "BEB_rate_coefficient_for_Maxwellian_electrons_m³_per_s": {"kT = 2 eV": 8.2e-16, "kT = 3 eV": 5.1e-15, "kT = 5 eV": 2.9e-14, "kT = 10 eV": 1.5e-13}, "agreement": "Its first level, at 7.58 eV, is 3% above ωB97M-V's vertical ionisation energy. Its peak is 22% above that on Hartree–Fock's levels, and its rate at kT = 3 eV is 47% above theirs."}, "in_ωB97M-V": {"dipole_moment_D": 4.01, "mean_polarisability_Å³": 18.3}, "atoms_in_ωB97X-D3(BJ)_Å": "Co 0.000 0.000 0.000; C -0.786 -1.618 0.369; O -1.238 -2.635 0.620; C 0.059 0.030 -1.835; O 0.139 0.053 -2.972; N 1.355 0.505 0.901; O 2.273 0.872 1.535; C -1.091 3.049 0.016; S -1.769 1.429 0.389; C -1.832 1.533 2.180; H -1.791 3.836 0.330; H -0.949 3.100 -1.072; H -0.118 3.177 0.511; H -2.184 0.561 2.550; H -2.535 2.318 2.492; H -0.829 1.729 2.585", "notes_on_the_results": {"doubts": ["Hartree–Fock settled in another electronic state than DFT's, so the sum on its levels is rougher than usual.", "The double hybrid lies 0.62 eV outside the other functionals' range for the vertical ionisation energy. Either side may be wrong, as where one determinant describes a species badly.", "In ωB97M-V, Co(CO)2(NO)(SMe2) is a mixture of spins (⟨S²⟩ is 1.04, against 0.00 for a pure singlet), and no energy is corrected for that.", "In ωB97M-V, Co(CO)2(NO)(SMe2)⁺ at the neutral's structure is a mixture of spins (⟨S²⟩ is 1.33, against 0.75 for a pure doublet), and no energy is corrected for that.", "In B2GP-PLYP-D3(BJ), Co(CO)2(NO)(SMe2)⁺ at the neutral's structure slid away from the electronic state that it started in."]}, "run_times": ["ωB97X-D3(BJ) relaxations of a neutral species, with its vibrations, and its single points in four functionals and with spin–orbit coupling, and its ions at that structure, its Hartree–Fock orbitals and its dipole in small fields, in PySCF (16 atoms): 2,958 s on 8 vCPUs (Intel Xeon).", "ωB97X-D3(BJ) single points of a neutral and its cation, with the neutral's Hartree–Fock orbitals and G0W0 levels, in PySCF (16 atoms): 943 s on 8 vCPUs (AMD EPYC)."]}